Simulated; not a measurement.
{"formula": "PtCu4Ag", "space_group": "P-1", "property": "relaxed structure and formation energy", "method": {"name": "r²SCAN", "program": "dft", "known_error": "On alloys and other crystals with few anions or none in our tests, it missed measured formation enthalpies by 0.05 eV per atom and volumes by 1.5% on average. Its competing phases and elements may have used any of our builds. Put on one zero, their energies agreed within 0.13 meV per atom in nine of ten, but about one magnetic run in fifty ended in another state."}, "notes": ["A learned potential took the relaxation's first steps, and DFT finished it. No distortion of lower symmetry was looked for, except any that an order of spins or orbitals brings, so the crystal may be unstable against one.", "The values with spin–orbit coupling rest on a further run, with no atom moved. All the others leave it out.", "The hull is built from a list of measured and predicted phases of these elements, in the same method. Most of those were relaxed by a learned potential and then loosely by DFT, which in a few left the potential's cell as it was.", "In our tests the cohesive energies of 22 transition metals missed by 0.4 eV per atom on average, and a compound carries its elements' errors in proportion.", "The states at the Fermi level are averaged over about 0.1 eV.", "A label such as Cu1 counts that element's sites, in the structure's order.", "The formation energy is relative to fcc Pt, fcc Cu and fcc Ag.", "Our list of phases has no other structure of this formula, so none was compared."], "values": {"formation_energy_eV_per_atom": -0.021, "energy_above_hull_meV_per_atom": 87, "cohesive_energy_eV_per_atom": 4.04, "band_gap_eV": 0.0, "states_at_fermi_level_per_eV_per_atom": 0.34, "unenhanced_sommerfeld_coefficient_mJ_per_K2_per_mol_of_atoms": 0.8, "density_g_per_cm3": 11.7, "volume_Å3_per_atom": 13.18, "magnetic_order": "none", "formation_energy_with_spin_orbit_eV_per_atom": -0.014, "band_gap_with_spin_orbit_eV": 0.0, "states_at_fermi_level_with_spin_orbit_per_eV_per_atom": 0.35, "dimensions_of_bonding": 3, "is_polar": false, "nearest_neighbours_Å": {"Cu–Cu": 2.53, "Pt–Cu": 2.57, "Cu–Ag": 2.59}, "neighbours": {"Pt": "10 Cu at 2.57 to 2.70 Å and 2 Ag at 2.78 and 2.79 Å [anticuboctahedron]", "Cu1": "3 Pt (1 at 2.57, 1 at 2.58 and 1 at 2.70 Å), 7 Cu at 2.58 to 2.77 Å and 2 Ag at 2.67 and 2.70 Å [anticuboctahedron]", "Cu2": "7 Cu at 2.53 to 2.84 Å, 3 Ag (1 at 2.59, 1 at 2.61 and 1 at 2.70 Å) and 2 Pt at 2.62 Å [anticuboctahedron]", "Cu3": "8 Cu at 2.57 to 2.77 Å, 2 Pt at 2.58 and 2.64 Å and 2 Ag at 2.66 and 2.75 Å [anticuboctahedron]", "Cu4": "8 Cu at 2.58 to 2.74 Å, 3 Pt (1 at 2.59, 1 at 2.66 and 1 at 2.69 Å) and 1 Ag at 2.61 Å [anticuboctahedron]", "Ag": "8 Cu at 2.59 to 2.75 Å, 2 Ag at 2.70 and 2.75 Å and 2 Pt at 2.78 and 2.79 Å [anticuboctahedron]"}, "shortest_distances_of_other_pairs_Å": {"Pt–Pt": 3.64}, "lowest_mixture_of_other_formulas": [{"formula": "PtCu3", "space_group": "Pm-3m", "share_of_atoms": 0.5, "formation_energy_eV_per_atom": -0.158, "structure_is_from": "the Materials Project"}, {"formula": "PtCu7", "space_group": "Fm-3m", "share_of_atoms": 0.333, "formation_energy_eV_per_atom": -0.088, "structure_is_from": "Alexandria"}, {"formula": "Ag", "share_of_atoms": 0.167}], "energy_above_that_mixture_meV_per_atom": 87}, "structure": {"cell": {"a": 5.118, "b": 5.284, "c": 6.347, "alpha": 87.81, "beta": 73.79, "gamma": 73.79}, "sites": [["Pt", "2i", 0.0488, 0.23, 0.1843], ["Cu", "2i", 0.0659, 0.7365, 0.187], ["Cu", "2i", 0.2665, 0.9293, 0.4652], ["Cu", "2i", 0.393, 0.4022, 0.8727], ["Cu", "2i", 0.3916, 0.914, 0.8593], ["Ag", "2i", 0.2883, 0.4131, 0.4702]], "relaxed_in": "r²SCAN", "before_relaxation": {"source": "a calculated one from the Alexandria database", "space_group": "P-1", "cell": {"a": 5.163, "b": 5.314, "c": 6.467, "alpha": 87.67, "beta": 74.15, "gamma": 74.35}, "sites": [["Pt", "2i", 0.0523, 0.2284, 0.1825], ["Cu", "2i", 0.0677, 0.7352, 0.1845], ["Cu", "2i", 0.265, 0.9286, 0.4675], ["Cu", "2i", 0.3923, 0.4041, 0.8713], ["Cu", "2i", 0.3933, 0.9133, 0.8567], ["Ag", "2i", 0.2852, 0.4139, 0.4732]]}}, "notes_on_the_results": {"notes": ["No lower state came from starting with parallel or opposed spins."]}, "run_times": {"relaxation_and_ground_state": ["The learned potential PET-MAD, first guess at the structure, which DFT may not use (12 atoms): 10 s on 4 vCPUs (AMD EPYC).", "r²SCAN single point (12 atoms, 72 k-points, spin-polarised): 32 s on 4 vCPUs (Intel Xeon).", "r²SCAN single point, 12 runs: from 6 s (12 atoms, 240 k-points, light settings) to 54 s (24 atoms, 120 k-points, spin-polarised, light settings) on 16 vCPUs, summing to 5.2 min.", "r²SCAN relaxation, 2 runs (12 atoms, 5 steps): 35 s (280 k-points) and 39 s (600 k-points) on 16 vCPUs (Intel Xeon).", "r²SCAN single point with band energies (12 atoms, 288 k-points, bands at 799 k-points): 38 s on 16 vCPUs (Intel Xeon).", "r²SCAN single point with density of states (12 atoms, 144 k-points, 1,152-point k-mesh for the density of states): 18 s on 16 vCPUs (Intel Xeon).", "r²SCAN+SOC single point with density of states (12 atoms, 144 k-points, 1,152-point k-mesh for the density of states): 64 s on 16 vCPUs (AMD EPYC).", "Together these used 2.3 vCPU-hours."]}}